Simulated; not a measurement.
{"formula": "Ni3Si", "space_group": "Pm-3m", "property": "relaxed structure and ground state", "method": {"name": "PBE+D3", "program": "dft", "in_general": "The crystal is relaxed with density functional theory in a plane-wave PAW code, using PBE+D3, with spin. That is PBE, a GGA functional, with the D3(BJ) correction for dispersion forces. DFT starts from a learned potential's guess (PET-MAD or PET-OMat) where that lies near the starting structure, and from the starting structure too where the guess goes far. A few collinear magnetic orders are tried wherever a moment survives, and the relaxation keeps the starting symmetry unless such an order lowers it. All this is at 0 K, for perfectly ordered crystals, without zero-point energy, spin–orbit coupling or a Hubbard U."}, "values": {"volume_Å3_per_atom": 10.4, "density_g_per_cm3": 8.15, "formation_energy_eV_per_atom": -0.529, "band_gap_eV": 0.0, "magnetic_order": "none"}, "structure": {"cell": {"a": 3.465}, "sites": [["Ni", "3c", 0, 0.5, 0.5], ["Si", "1a", 0, 0, 0]], "relaxed_in": "PBE+D3", "starting_structure": "a calculated one from the Materials Project", "before_relaxation": {"space_group": "Pm-3m", "cell": {"a": 3.464}, "sites": [["Ni", "3c", 0, 0.5, 0.5], ["Si", "1a", 0, 0, 0]]}}, "notes_on_the_results": {"notes": ["Relaxed Ni₃Si: space group Pm-3m, 4 atoms in the primitive cell, 10.40 Å³ per atom, 8.15 g/cm³", "Neighbours: Ni has 8 Ni at 2.45 Å and 4 Si at 2.45 Å [cuboctahedron]. Si has 12 Ni at 2.45 Å [cuboctahedron]. The shortest Si–Si distance is 3.47 Å.", "Formation energy: −0.529 eV per atom, from ferromagnetic fcc Ni (space group Fm-3m) and Si (space group Fd-3m).", "Magnetism: no moments. No lower state came from starting with parallel spins.", "Band gap (PBE+D3): none, so it is a metal. The density of states at the Fermi level, averaged over about 0.1 eV, is 0.50 per eV per atom."]}, "run_times": {"this_calculation": ["PBE+D3 single point, 4 runs (4 atoms): from 1 s (686 k-points, light settings) to 4 s (686 k-points, spin-polarised, light settings) on 4 vCPUs, summing to 10 s.", "PBE+D3 relaxation, 2 runs (4 atoms): 7 s (864 k-points, 5 steps) and 13 s (5,324 k-points, 4 steps) on 4 vCPUs.", "PBE+D3 single point with band energies (4 atoms, 11×11×11 k-mesh, bands at 190 k-points): 4 s on 4 vCPUs (Intel Xeon).", "s-dftd3, D3 dispersion energies at several volumes (4 atoms): 1 s on 4 vCPUs (AMD EPYC).", "Together these used 2.3 vCPU-minutes."]}}